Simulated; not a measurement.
{"formula": "Nb7Fe6B8", "space_group": "P6/m", "property": "magnetic ground state among collinear orders", "method": {"name": "r²SCAN", "program": "dft", "known_error": "On metals of V to Ni other than oxides and halides in our tests, it told rightly whether a magnet has a net moment or is an antiferromagnet in 82 of 96, made strong magnets' net moments 14% too large on average, and gave moments to 13 of 22 that have no magnetic order. Its competing phases and elements may have used any of our builds. Put on one zero, their energies agreed within 0.13 meV per atom in nine of ten, but about one magnetic run in fifty ended in another state."}, "notes": ["The moments are spins alone, and a site's is that within a sphere whose radius is about 0.4 of its atom's shortest bond.", "r²SCAN puts the magnetic metals Cr, Fe and Co too low in energy beside many of their compounds, so one that has been made can seem unstable, most of all where that element is among its competing phases.", "Plain r²SCAN's moments in the antiferromagnetic metals that we tested were about right where the measured ones are large, but 1 to 2 μB too high where those are about 2 μB or less. Plain r²SCAN also gives moments, small or large, to many metals that have no magnetic order."], "caution": "Some of these results are doubtful; see the notes after them.", "values": {"magnetic_order": "antiferromagnetic", "kind_of_order_is_decided_in_this_method": true, "net_moment_μB_per_formula_unit": 0.0, "site_moments_μB": {"Fe": [1.83, -1.83, 1.62, -1.62]}, "list_of_orders": [{"order": "the ground state's order (spins opposed in 2/3 of the Fe–Fe pairs at 2.58 Å, all at 2.72 Å, 2/3 at 4.14 Å and 1/3 at 4.15 Å)", "energy_meV_per_magnetic_atom": -75}, {"order": "spins opposed in 2/3 of the Fe–Fe pairs at 2.58 Å, 2/3 at 2.72 Å, 2/3 at 4.14 Å and none at 4.15 Å", "energy_meV_per_magnetic_atom": -71}, {"order": "spins opposed in 2/3 of the Fe–Fe pairs at 2.58 Å, 2/3 at 2.72 Å, 2/3 at 4.14 Å and 1/3 at 4.15 Å", "energy_meV_per_magnetic_atom": -62}, {"order": "spins opposed in 2/3 of the Fe–Fe pairs at 2.58 Å, 1/3 at 2.72 Å, 2/3 at 4.14 Å and 2/3 at 4.15 Å", "energy_meV_per_magnetic_atom": -61}, {"order": "parallel spins", "energy_meV_per_magnetic_atom": 0}]}, "structure": {"cell": {"a": 9.091, "c": 3.198}, "sites": [["Nb", "1a", 0, 0, 0], ["Nb", "6j", 0.0843, 0.3766, 0], ["Fe", "6k", 0.1612, 0.6451, 0.5], ["B", "2c", "1/3", "2/3", 0], ["B", "6k", 0.0712, 0.8428, 0.5]], "relaxed_in": "r²SCAN", "starting_structure": "a guess, made by putting other elements into another crystal's structure, and relaxing or resizing it with learned potentials"}, "ground_state": {"method": "r²SCAN", "program": "dft", "energy_above_hull_meV_per_atom": 65}, "notes_on_the_results": {"notes": ["By their coarse meshes of k-points, the list's energies can be several meV off.", "Spins are opposed in 2/3 of the Fe–Fe pairs at 2.56 Å and in all at 2.80 Å.", "This is the lowest state found from 19 collinear starts. The list's distances and energies, per Fe, are from rougher runs with fewer k-points, on the structure relaxed from parallel spins. With the two compared states relaxed and with the full k-points, this state lies 88 meV per Fe below parallel spins. The list leaves out further states, from −51 up.", "By our own fit to the orders' energies, the Fe–Fe pairs at 2.58 Å favour opposed spins, yet this order has 1/3 of them parallel. So a non-collinear order, which this search leaves out, is likely to be lower.", "In its magnetic order, a distortion shifts atoms by up to 0.01 Å, which is averaged out in the structure that is given."]}}